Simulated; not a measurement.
{"property": "binding of a point defect to a dislocation", "host": "Ge", "host_structure": "diamond-cubic", "dislocation": "Lomer edge dislocation", "burgers_vector": "1/2⟨110⟩, 4.02 Å long", "line": "⟨110⟩", "glide_plane": "{001}", "form": "5/7 ring (rings as seen along the line)", "defect": "interstitial O", "series": ["Interstitials at the Lomer edge dislocation in Ge, by defect", "Interstitial O at the dislocations of Ge, by dislocation", "Interstitial O at the Lomer edge dislocation in diamond-cubic elements, by host"], "definition": "The defect's energy in the perfect crystal less that at its best place found at the core, each over the same cell without it, so that a positive value means attraction. The defect is defined by the atoms added and removed, and may take any shape. The main value has the Fermi level 12% of the way up each method's own gap, which is about as near to the middle as the clean cores stay neutral in HSE06, and on each side the charge that HSE06 makes stable there, among those found. The cores' own bands keep their filling.", "cell": "A periodic cell of 560 atoms, 16.1 Å long along the line, has two straight dislocations of opposite sign. Each lies 20 Å from the nearest other, and the cell was strained to cancel its mean stress, except along the line. One dislocation takes the defect.", "method": "Plane-wave PAW DFT in our DFT code, at 0 K, with no vibrations or spin–orbit coupling. Every run has a cutoff of 330 eV (the middle of its fade, and below the program's default for many elements), with our DFT code's larger frozen core for Ge, and Gaussian smearing of 0.01 eV. r²SCAN relaxed the structures, at its own lattice. The values in HSE06 and a dielectric-dependent r²SCAN hybrid (5.6% exact exchange, which is 1/ε∞ in r²SCAN) are single points on those. Each supercell's energy follows our DFT code's search for lower electronic states, magnetic ones included. The reference is a perfect supercell of 576 atoms with the same length along the line. Forces are under 0.02 eV/Å, at the k-point (¼, ¼, ¼). Charged cells have Kumagai and Oba's correction, with r²SCAN's static permittivity (a mean of 17.7), and the two cells are aligned by the potential at the atoms farthest from the cores. A charge counts only where our own test finds its carriers bound to the defect, and not spread through the cell or along a core. A carrier that only a hybrid's own relaxation would trap is missed.", "search": "At the core the learned potential PET-MAD made 96 relaxations, from unlike hollows and other places and from random leaps. At each charge of the main search another learned potential relaxed 76 starts. In 48 more in all, the interstitial had changed places with a near atom. DFT relaxed 8 structures: the lowest of those, and at other charges its own lowest. The perfect crystal was searched likewise, with 2 in DFT.", "known_errors": "This kind of calculation missed its small check against measurements. In Si, r²SCAN binds neutral O 44% and neutral B 90% more strongly than measured, and neutral Au 53% more weakly, though measurements average over sites. A weaker check of sites, mostly against images of nitride alloys, passed with 9 of 10: in eight cases in GaN, AlN and diamond (four from one experiment) r²SCAN puts the solute on the observed side of the core, as its size alone would, and in GaN it picks the dislocation that gathers more Al, but not the one that gathers more Mg. Binding energies in other hosts, and the charge levels, are unchecked. In 15 repeats, a cell with 1.8 times the atoms changed r²SCAN's binding by 0.025 eV (3%) on average, and by up to 0.08 eV (20%) for a charged dopant in GaAs. In 5, a longer line changed it by 0.016 eV (1%) on average. In 29 random cases, two searches from different seeds, one twice as wide and neither with exchanges of atoms, gave main values within 0.05 eV in 25. For a vacancy and an interstitial in SiC they differed by 0.6 and 0.7 eV (19 and 66%). In 6 cases the energy at some charge differed by over 0.1 eV, so the other charges and the levels are less sure. On 67 bindings in 14 semiconductors, r²SCAN in VASP differed by 0.024 eV (2%) on average, and at most by 0.18 eV (43%), for Cu in InP. That leaves out five in which VASP ended in another spin state, and those in which it gave no value. In 58 tests of r²SCAN, PBEsol and RPBE on small cells, these settings gave forces within 0.5% of those at 600 eV with the default cores.", "doubts": ["Some of these results are doubtful; see the notes after them."], "charge": {"at_the_core": 0, "in_the_perfect_crystal": 0}, "binding_energy_eV": {"r²SCAN": 1.25, "HSE06": 1.31, "dielectric-dependent r²SCAN hybrid": 1.28}, "by_charge": {"+2": {"r²SCAN at the core": "leaves holes in a band", "r²SCAN in the perfect crystal": "not calculated"}, "0": {"r²SCAN at the core": "2 Ge at 1.79–1.80 Å, 0.0 μB", "r²SCAN in the perfect crystal": "2 Ge at 1.77 Å, 0.0 μB", "binding_eV": {"r²SCAN": 1.25, "HSE06": 1.31}}, "−2": {"r²SCAN at the core": "leaves electrons in a band", "r²SCAN in the perfect crystal": "not calculated"}}, "charge_levels": {"about": "Transitions between the charges that count, in eV above the perfect crystal's valence edge, so with no shallow, hydrogen-like ones. HSE06 has only the charges that r²SCAN makes stable in or near its gap, at the core or in the crystal. The core's are given only within the window in which the clean core stays neutral, as judged by the clean array's bands and by opening a bond to trap two carriers.", "HSE06": {"crystal's_gap": 0.77, "in_the_perfect_crystal": "none found", "window": [0.05, 0.14], "at_the_core": "none found", "binding_eV_with_the_Fermi_level_at_the_window's_ends": [1.31, 1.31]}}, "structures_in_r²SCAN": {"about": "Of the main states. Atoms are given in Å from the guest, with z along the line, and at the core y normal to {001}. The crystal's nearest neighbours are 2.46 Å apart. An interstitial's clean site is the six nearest atoms of the clean cell. A Löwdin charge depends on its basis, and suits only a comparison of the two places.", "clean_core": {"period_ang": 4.02, "in_8.03_ang_of_line": {"rings_of_3_4_5_or_7_atoms": {"5": 4, "7": 4}, "atoms_without_their_four_usual_neighbours": {}}, "shortest_and_longest_bonds_ang": {"Ge–Ge": [2.37, 2.69]}, "least_and_greatest_bond_angle_deg": [97, 129]}, "at_the_core": {"ang_from_the_core's_middle": 2.0, "side": "away from the extra half-plane (stretched)", "clean_site's_Voronoi_volume_percent_over_the_crystal's": 11.1, "electron's_potential_energy_at_the_clean_site_over_the_far_atoms'_eV": -0.15, "nearest_atoms": "2 Ge at 1.79–1.80 Å", "host_atoms_that_moved_over_0.3_bonds": 0, "Lowdin_charge_e": -0.73, "moment_added_to_the_cell_muB": 0.0, "atoms": ["O 0.00 0.00 0.00", "Ge 1.26 -1.27 -0.01", "Ge -1.76 0.37 0.00", "Ge -1.98 1.66 2.07", "Ge -1.98 1.66 -2.08", "Ge 3.44 0.12 -0.01", "Ge 0.99 -2.71 2.04", "Ge 0.99 -2.71 -2.05", "Ge -3.48 -1.39 0.00", "Ge -0.33 3.43 2.00", "Ge -0.33 3.43 -2.01", "Ge 0.94 -1.11 4.00", "Ge 0.94 -1.11 -4.01", "Ge -1.46 0.16 4.00", "Ge -1.46 0.16 -4.01"]}, "in_the_perfect_crystal": {"nearest_atoms": "2 Ge at 1.77 Å", "host_atoms_that_moved_over_0.3_bonds": 0, "Lowdin_charge_e": -0.75, "moment_added_to_the_cell_muB": 0.0, "relaxation_volume_from_the_cell's_pressure_ang3": 13.6, "atoms": ["O 0.00 0.00 0.00", "Ge -0.51 -1.67 -0.28", "Ge -0.51 1.67 -0.28", "Ge 1.84 2.26 -0.31", "Ge 0.64 -2.26 1.78", "Ge 0.62 -2.17 -2.37", "Ge -1.76 2.17 1.75", "Ge 2.88 1.24 1.68", "Ge 2.88 -1.24 1.69", "Ge -1.74 2.09 -2.35", "Ge -2.92 -2.09 -0.30", "Ge 2.89 -1.23 -2.29", "Ge 2.89 1.25 -2.30", "Ge -0.55 1.22 3.68", "Ge -0.56 -1.25 3.68"]}}, "notes_on_the_results": {"doubts": ["In r²SCAN the clean cell would itself take up charge at that Fermi level, so the neutral line isn't the true reference there.", "Our DFT code warned of gap_may_close in HSE06 and the dielectric-dependent r²SCAN hybrid.", "So whatever happens over about 5 Å from a core may owe more to the cell than to a lone dislocation."]}, "run_times": ["r²SCAN relaxation of the host alone in the dipole's cell, with a search for lower electronic states, in our DFT code (560 atoms): 370 s on 32 vCPUs (AMD EPYC).", "a search of a defect's sites and shapes, with the learned potential PET-MAD, 2 runs (560 to 576 atoms): 339 to 579 s each on 16 vCPUs (AMD EPYC).", "r²SCAN relaxation of the defect in the dipole's cell, with a search for lower electronic states, in our DFT code, 8 runs (561 atoms): 29 to 41 s each on one H100.", "relaxations with a learned potential, and not DFT, 8 runs (561 to 577 atoms): 5 to 17 s each on one shared H100.", "HSE06 single point of the defect in the dipole's cell, with a search for lower electronic states, in our DFT code (561 atoms): 52 s on one H100.", "HSE06 single point of the host alone in the dipole's cell, with a search for lower electronic states, in our DFT code (560 atoms): 45 s on one H200.", "r²SCAN relaxation of carriers that the clean core traps, in the dipole's cell, with a search for lower electronic states, in our DFT code, 2 runs (560 atoms): 383 to 656 s each on 32 vCPUs (AMD EPYC).", "dielectric-dependent r²SCAN hybrid single point of the defect in the dipole's cell, with a search for lower electronic states, in our DFT code (561 atoms): 67 s on one H100.", "dielectric-dependent r²SCAN hybrid single point of the host alone in the dipole's cell, with a search for lower electronic states, in our DFT code (560 atoms): 55 s on one H200.", "r²SCAN relaxation of the host alone in the perfect supercell, with a search for lower electronic states, in our DFT code (576 atoms): 359 s on 32 vCPUs (AMD EPYC).", "r²SCAN relaxation of the defect in the perfect supercell, with a search for lower electronic states, in our DFT code, 2 runs (577 atoms): 594 to 640 s each on 32 vCPUs (AMD EPYC).", "HSE06 single point of the defect in the perfect supercell, with a search for lower electronic states, in our DFT code (577 atoms): 53 s on one H100.", "HSE06 single point of the host alone in the perfect supercell, with a search for lower electronic states, in our DFT code (576 atoms): 46 s on one H200.", "dielectric-dependent r²SCAN hybrid single point of the defect in the perfect supercell, with a search for lower electronic states, in our DFT code (577 atoms): 60 s on one H200.", "dielectric-dependent r²SCAN hybrid single point of the host alone in the perfect supercell, with a search for lower electronic states, in our DFT code (576 atoms): 62 s on one H200."]}